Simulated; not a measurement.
{"formula": "C9H11BO4", "space_group": "P-1", "property": "orbital make-up of the electronic states", "method": {"name": "r²SCAN+rVV10, with Löwdin's projections of the states", "program": "our DFT code", "known_error": "In our tests on 61 crystals, our DFT code and VASP agreed within 0.05 eV on a centre and 1 point on a share nine times in ten, but another choice of orbitals often changes a share by 10 to 60% of itself, and typically moves a centre by 0.1 eV, or by 0.3 for an early metal's d and 0.7 for a metal's p."}, "notes": ["Our DFT code projects the states on free atoms' orbitals, made orthogonal by Löwdin's method, and our own script averages over energy, so counts and shares are approximate.", "A shell's centre is the mean energy of the middle 80% of its filled states, over all its element's atoms, and its marks are the means around their 10% and 90% points. Its count includes its share of the bonds, so a formally empty shell has one too.", "What a shell has below the lowest energy that is counted, as in the 2s bands of N, O and F, is left out, so its count can be short.", "Energies are from the valence-band top, and states are counted down to −12 eV. A shell may have gaps between its marks, so its centre is a mean and needn't be a level. Weight in a distant band can pull a mark far out, and the centre too.", "The shares of the highest filled and the lowest empty state are means over any states that are degenerate with them. Those within 0.3 eV can differ, since a flatter band nearby can outweigh that state.", "The rest of the states lies in shells that aren't named, such as most elements' outer s, or in no orbital, as between the atoms.", "The remaining notes are on the crystal's structure and ground state.", "In a crystal of molecules, the gap in r²SCAN+rVV10 was typically 35 to 45% narrower than by G₀W₀ in our tests."], "structure": {"cell": {"a": 5.415, "b": 8.449, "c": 10.132, "alpha": 111.26, "beta": 97.1, "gamma": 95.01}, "sites": [["C", "2i", 0.0488, 0.4747, 0.2922], ["C", "2i", 0.0795, 0.3643, 0.8471], ["C", "2i", 0.1328, 0.503, 0.8077], ["C", "2i", 0.1431, 0.7511, 0.2074], ["C", "2i", 0.2011, 0.7756, 0.7188], ["C", "2i", 0.2451, 0.3156, 0.9519], ["C", "2i", 0.2737, 0.5893, 0.3514], ["C", "2i", 0.3005, 0.167, 0.5217], ["C", "2i", 0.3206, 0.7275, 0.31], ["H", "2i", 0.1623, 0.0522, 0.4844], ["H", "2i", 0.1887, 0.8687, 0.6679], ["H", "2i", 0.2175, 0.8415, 0.8349], ["H", "2i", 0.2328, 0.0699, 0.0758], ["H", "2i", 0.2087, 0.2814, 0.5586], ["H", "2i", 0.3066, 0.5902, 0.8525], ["H", "2i", 0.288, 0.418, 0.0586], ["H", "2i", 0.3669, 0.7125, 0.6947], ["H", "2i", 0.4066, 0.5662, 0.429], ["H", "2i", 0.4205, 0.2789, 0.9143], ["H", "2i", 0.3972, 0.1656, 0.4332], ["B", "2i", 0.1263, 0.8775, 0.1299], ["O", "2i", 0.0238, 0.3447, 0.3391], ["O", "2i", 0.1058, 0.1689, 0.9622], ["O", "2i", 0.2932, 0.0099, 0.1375], ["O", "2i", 0.4697, 0.1559, 0.637]], "relaxed_in": "r²SCAN+rVV10", "starting_structure": "a measured one from the Crystallography Open Database"}, "values": {"filled_shells": {"C 2p": {"electrons_per_atom": 2.7, "centre_eV": -5.04, "lower_mark_eV": -8.7, "upper_mark_eV": -1.2}, "H 1s": {"electrons_per_atom": 0.6, "centre_eV": -5.46, "lower_mark_eV": -8.9, "upper_mark_eV": -2.5}, "B 2p": {"electrons_per_atom": 1.3, "centre_eV": -5.0, "lower_mark_eV": -8.6, "upper_mark_eV": -2.8}, "O 2p": {"electrons_per_atom": 4.4, "centre_eV": -4.53, "lower_mark_eV": -8.3, "upper_mark_eV": -1.6}}, "shares_within_0.3_eV_of_the_valence_band_top_percent": {"C 2p": 66, "O 2p": 29, "H 1s": 3, "B 2p": 1, "the rest": 1}, "shares_within_0.3_eV_of_the_conduction_band_bottom_percent": {"C 2p": 67, "B 2p": 13, "O 2p": 10, "H 1s": 5, "the rest": 5}, "shares_of_the_highest_filled_state_percent": {"C 2p": 68, "O 2p": 27, "H 1s": 3, "B 2p": 1, "the rest": 1}, "shares_of_the_lowest_empty_state_percent": {"C 2p": 62, "B 2p": 16, "O 2p": 14, "H 1s": 3, "the rest": 5}}, "ground_state": {"method": "r²SCAN+rVV10", "program": "our DFT code", "energy_above_hull_meV_per_atom": 231, "magnetic_order": "none"}, "notes_on_the_results": {"notes": ["The remaining notes are on the crystal's structure and ground state.", "Its volume ends 8% smaller than in the measured structure from which it began. The calculation leaves out thermal and zero-point expansion."]}, "run_times": {"this_property": ["Our DFT code, r²SCAN+rVV10 single point with density of states (50 atoms, 60 k-points, 462-point k-mesh for the density of states): 2.0 min on 16 vCPUs (AMD EPYC)."]}}